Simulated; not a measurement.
{"formula": "GdPdBi", "space_group": "F-43m", "property": "the elastic constants, and the bulk, shear and Young's moduli", "method": {"name": "small strains, starting from the crystal as relaxed in optB88-vdW", "program": "VASP 6.6.1", "run_in": "optB88-vdW", "as_run": ["VASP strained the relaxed crystal, in optB88-vdW."], "in_general": "The cell is strained slightly along each independent direction, its atoms are relaxed, and the elastic constants are read from the stresses, in the ground state's own method and magnetic order. The moduli are Hill's means for a dense polycrystal at 0 K. They say how a perfect crystal gives at first, and nothing of when it yields or breaks. Our DFT code, VASP or ABINIT gives the forces and stresses, and our own scripts fit the constants to them. Outside our DFT code they also relax the atoms, and they correct VASP's stress for its cutoff."}, "notes": ["VASP strained the relaxed crystal, in optB88-vdW."], "values": {"bulk_modulus_in_GPa": 77, "shear_modulus_in_GPa": 34, "Young's_modulus_in_GPa": 89}, "structure": {"cell": {"a": 6.767}, "sites": [["Gd", "4a", 0, 0, 0], ["Pd", "4c", 0.25, 0.25, 0.25], ["Bi", "4b", 0.5, 0.5, 0.5]], "relaxed_in": "optB88-vdW", "starting_structure": "a calculated one from the Materials Project"}, "notes_on_the_results": {"notes": ["Elastic constants in GPa (atoms relaxed under strains of about 2%, averaged over magnetic domains): C₁₁ = 123, C₁₂ = 54.5, C₄₄ = 34.3.", "A polycrystal, by Hill's mean: bulk modulus 77.2 GPa, shear modulus 34.2 GPa, Young's modulus 89.5 GPa, Poisson's ratio 0.31."]}, "run_times": {"this_calculation": ["The learned potential PET-OMat, finite-difference Hessian to precondition DFT's relaxation, 5 runs (6 atoms): 9 s each on 4 vCPUs (AMD EPYC), summing to 45 s.", "VASP, optB88-vdW relaxation in a fixed cell for the elastic constants, 5 runs (6 atoms, 14×14×14 k-mesh, spin-polarised): from 20 min (2 steps) to 2.8 h (3 steps) on 16 vCPUs, summing to 11 h.", "Together these used 174 vCPU-hours."]}}